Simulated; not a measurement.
{"formula": "Ba6Hf5S16", "space_group": "I4/mmm", "property": "effective masses", "method": {"name": "r²SCAN+rVV10 without spin–orbit coupling or phonons, as the bare bands' conductivity masses, averaged over each edge's carriers at 300 K", "program": "The DFT code and BoltzTraP2 26.3.1", "known_error": "In our tests against HSE06 with spin–orbit coupling, r²SCAN's mean masses were 8% off for the electrons of 12 semiconductors and 13% off for the holes of nine, which were mostly too light."}, "notes": ["A carrier's mass is the harmonic mean over directions.", "The distance to the next band is the least at one k-point, among the states within 0.1 eV of the edge.", "Values are capped at 50 mₑ. A heavier mass is only rough, and the interpolation's noise can make it far too light.", "Coordinates of k are in the reciprocal axes of the conventional cell."], "caution": "The crystal's structure or ground state is in some doubt; see the notes after the results.", "values": {"electron_mass_mₑ": 0.29, "electron_masses_by_direction_mₑ": {"in the ab plane": 0.19, "along c": "over 50"}, "electron_density_of_states_mass_mₑ": 0.65, "effective_density_of_conduction_states_at_300_K_per_cm3": 1.3e+19, "conduction_bottom_at": "Γ", "distance_to_the_next_conduction_band_eV": 0.0, "hole_mass_mₑ": 1.5, "hole_masses_by_direction_mₑ": {"in the ab plane": 1.0, "along c": 16}, "hole_density_of_states_mass_mₑ": 2.3, "effective_density_of_valence_states_at_300_K_per_cm3": 8.5e+19, "valence_top_at": "zone-boundary point k = (0.5, 0.5, 0.5)", "distance_to_the_next_valence_band_eV": 0.0}, "structure": {"cell": {"a": 4.968, "c": 55.343}, "sites": [["Ba", "4e", 0, 0, 0.2821], ["Ba", "4e", 0, 0, 0.3672], ["Ba", "4e", 0, 0, 0.4555], ["Hf", "2a", 0, 0, 0], ["Hf", "4e", 0, 0, 0.0903], ["Hf", "4e", 0, 0, 0.1813], ["S", "4c", 0, 0.5, 0], ["S", "4e", 0, 0, 0.045], ["S", "4e", 0, 0, 0.135], ["S", "4e", 0, 0, 0.2261], ["S", "8g", 0, 0.5, 0.0897], ["S", "8g", 0, 0.5, 0.1788]], "relaxed_in": "r²SCAN+rVV10", "starting_structure": "a calculated one from the Materials Project"}, "ground_state": {"method": "r²SCAN+rVV10", "program": "dft", "energy_above_hull_meV_per_atom": 17, "magnetic_order": "none"}, "notes_on_the_results": {"notes": ["Electrons, whose edge lies at Γ: 0.19 mₑ in the ab plane and 6300 along c, with a harmonic mean of 0.29. Their density-of-states mass, with all bands and valleys, is 0.65 mₑ. At the edge's own wavevector, the next band lies 0.01 eV higher. Among the states within 0.1 eV of the edge, that vertical distance falls to zero.", "The remaining notes are on the crystal's structure and ground state.", "At its size, the gap in r²SCAN+rVV10 is typically 20 to 40% too narrow, by our tests, and can be under half the real one."]}, "run_times": {"this_property": ["r²SCAN+rVV10 single point with band energies, 6 runs (27 atoms, 49 k-points): from 13 s (bands at 15 k-points) to 1.9 min (bands at 320 k-points) on 16 vCPUs (AMD EPYC), summing to 6.4 min.", "BoltzTraP2, band interpolation and Boltzmann transport (27 atoms, 16 bands, 396 irreducible k-points): 8 s on 4 vCPUs (Intel Xeon).", "Together these used 1.7 vCPU-hours."]}}